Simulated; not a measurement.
{"formula": "SrB2Se4", "space_group": "R-3", "property": "refractive index and optical absorption", "method": {"name": "r²SCAN+rVV10 by independent particles, moved to HSE06's gap, without excitons, local fields, phonons or spin–orbit coupling", "program": "dft", "known_error": "In our tests on 54 crystals with direct gaps over 1.2 eV, it missed the refractive index measured below the gap by 3% on average, while Abbe numbers were about a quarter too high, and absorption near the edge was often only half the measured."}, "notes": ["Local fields, which are strong in a molecule or a molecular ion, would lower the index most along its bonds, and can halve the birefringence.", "The onsets share the error of HSE06's gap. In our tests on 150 semiconductors to which it gave 1 to 4 eV, HSE06 missed the measured gap by 0.3 eV on average, and was up to about 1 eV too narrow in ionic ones.", "Coordinates of k are in the reciprocal axes of the conventional cell.", "The remaining notes are on the crystal's structure and ground state.", "The gap in r²SCAN+rVV10 is typically 20 to 30% too narrow, by our tests."], "caution": "The crystal's structure or ground state is in some doubt; see the notes after the results.", "values": {"refractive_index_at_long_wavelengths": 2.28, "electronic_permittivity": 5.21, "refractive_index_at_589_nm": 2.43, "refractive_index_at_589_nm_by_polarisation": {"across c": 2.6, "along c": 2.05}, "birefringence_at_long_wavelengths": 0.452, "birefringence_at_589_nm": 0.552, "abbe_number": 10, "onset_of_direct_absorption_at_1_per_μm_eV": 3.21, "onset_above_band_gap_eV": 0.0, "onset_of_direct_absorption_at_10_per_μm_eV": 3.41, "direct_absorption_at_589_nm_per_μm": 0, "efficiency_of_an_ideal_solar_cell_0.5_μm_thick_by_direct_absorption_percent": 2.7}, "structure": {"cell": {"a": 9.148, "c": 22.025}, "sites": [["Sr", "3a", 0, 0, 0], ["Sr", "6c", 0, 0, 0.1947], ["B", "18f", 0.0343, 0.2178, 0.5832], ["Se", "18f", 0.0369, 0.2361, 0.4121], ["Se", "18f", 0.0507, 0.2815, 0.9074]], "relaxed_in": "r²SCAN+rVV10", "starting_structure": "a guess, made by putting other elements into another crystal's structure, and relaxing or resizing it with learned potentials"}, "ground_state": {"method": "r²SCAN+rVV10", "program": "dft", "energy_above_hull_meV_per_atom": 53, "magnetic_order": "none"}, "notes_on_the_results": {"notes": ["Every transition is moved up by 0.52 eV, which makes the least direct gap 3.21 eV, as in HSE06. That is also its band gap.", "The transition across r²SCAN+rVV10's least direct gap, at the zone-boundary point k = (0, 0.5, 1), is weak: its Kane energy 2|p|²/m is 0.80 eV, as a mean over polarisations (1.2 across c and 0.05 along c). The first transition at that point whose mean Kane energy is 1 eV or more lies 0.45 eV higher.", "Some polarisation reaches 1 per μm at 3.21 eV, and at 3.41 eV all of them do, a spread of 0.20 eV. By axis, it is first reached at 3.21 eV across c and 3.41 eV along c.", "Up to 10 eV, the mean ε₂, smoothed by 0.1 eV, has peaks of 6.4 at 3.9 eV and 7.0 at 7.0 eV.", "The remaining notes are on the crystal's structure and ground state.", "Another structure of this formula, one from our own calculations in space group Cccm, lies 52 meV per atom below the crystal."]}, "run_times": {"this_property": ["HSE06 single point with band energies (21 atoms, 16 k-points, bands at 2 k-points): 22 s on 16 vCPUs (AMD EPYC).", "r²SCAN+rVV10 single point with independent-particle optics (21 atoms, 3×3×3 k-mesh, 232 bands, k·p interpolation between the k-points): 2.6 min on 4 vCPUs (Intel Xeon).", "r²SCAN+rVV10 single point with independent-particle optics (21 atoms, 3×3×3 k-mesh, 1 k-point for the optics, 58 empty bands): 68 s on 4 vCPUs (Intel Xeon).", "Together these used 21 vCPU-minutes."]}}